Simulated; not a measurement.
{"formula": "WRhPt", "space_group": "I4mm", "property": "Bader charges", "method": {"name": "r²SCAN, with Bader's analysis of the density", "program": "our DFT code", "known_error": "In our tests on over 100 crystals, our DFT code's and VASP's mean charges of an element differed by 0.01 e in the median, and by about 0.3 e at most, in perchlorates, where our DFT code's match a calculation with all the electrons."}, "notes": ["A Bader charge is not an oxidation state: in a salt it's usually smaller, and in an alloy it also counts how the atoms share the space.", "Our own script averages the atoms' charges, and gives any maximum of the density on a bond between two like atoms of a non-metal or metalloid to those atoms.", "Electrons between the atoms, as in an electride, count as an atom's unless the density has a maximum there.", "The values leave out spin–orbit coupling."], "values": {"mean_charges_e": {"W": 0.94, "Rh": -0.35, "Pt": -0.59}, "mean_basin_volumes_Å3": {"W": 13.0, "Rh": 14.8, "Pt": 16.8}}, "structure": {"cell": {"a": 2.756, "c": 11.728}, "sites": [["W", "2a", 0, 0, 0], ["Rh", "2a", 0, 0, 0.3448], ["Pt", "2a", 0, 0, 0.6664]], "relaxed_in": "r²SCAN", "starting_structure": "a calculated one from the Alexandria database"}, "ground_state": {"method": "r²SCAN", "program": "our DFT code", "energy_above_hull_meV_per_atom": 57, "magnetic_order": "none"}, "run_times": {"this_property": ["Our DFT code, r²SCAN single point with Bader charges (3 atoms, 4,608 k-points): 36 s on 4 vCPUs (Intel Xeon)."]}}